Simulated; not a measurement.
{"formula": "La6RuIrAu2", "space_group": "P2_1/c", "property": "Mössbauer parameters", "of": {"nucleus": "193Ir"}, "method": {"name": "r²SCAN", "program": "dft", "known_error": "These runs use's own PAW data, which differ from the ground state's."}, "notes": ["Spin–orbit coupling is left out, which can move the gradients at and beside Ir and Au. In our tests it moved some heavy elements' by next to nothing, and Bi's in Bi₂Se₃ by over half."], "values": {"sites": {"Ir": {"isomer_shift_mm_per_s": 3.84, "quadrupole_splitting_mm_per_s": 1.66, "Vzz_1e21_V_per_m2": 10.2, "asymmetry": 0.59, "Vzz_axis": "towards a neighbouring La"}}}, "structure": {"cell": {"a": 7.164, "b": 7.877, "c": 12.965, "beta": 123.33}, "sites": [["La", "4e", 0.1112, 0.0365, 0.248], ["La", "4e", 0.2475, 0.6877, 0.0681], ["La", "4e", 0.3822, 0.1837, 0.0676], ["Ru", "2a", 0, 0, 0], ["Ir", "2d", 0.5, 0, 0.5], ["Au", "4e", 0.2969, 0.1034, 0.7508]], "relaxed_in": "r²SCAN", "starting_structure": "a calculated one from the Alexandria database"}, "ground_state": {"method": "r²SCAN", "program": "dft", "energy_above_hull_meV_per_atom": 29, "magnetic_order": "none"}, "notes_on_the_results": {"notes": ["The parameters are for atoms at rest. Velocities are for the γ ray of 73 keV. The splitting has the sign of eQVzz, for the ground level's tabulated quadrupole moment Q of +751 mb (Stone, IAEA, INDC(NDS)-0833, 2021).", "By Löwdin's projections in the DFT code, Ir's d orbitals hold 8.11 electrons, and dxy + dx²−y² − (dxz + dyz)/2 − dz² is +0.03, with z along the axis of Vzz. These counts move charge from anions to cations, so they compare only between sites with like neighbours, and to about 0.03 electron. A positive imbalance makes Vzz more positive, but uneven p orbitals, which aren't counted, often outweigh it.", "The isomer shift is against Ir metal, from the density at the nucleus by a straight line that is fitted to the measured shifts of 7 sites. So few sites make the known error itself unsure, and five of them are complex ions, which we calculated in salts of our own choice."]}, "run_times": {"this_property": ["r²SCAN single point with electric field gradients (20 atoms, 288 k-points): 5.5 min on 16 vCPUs (Intel Xeon).", "r²SCAN single point with electric field gradients on a coarser k-mesh as a check (20 atoms, 150 k-points): 5.4 min on 4 vCPUs (Intel Xeon).", "r²SCAN single point (20 atoms, 150 k-points): 33 s on 16 vCPUs (AMD EPYC).", "Together these used 2.0 vCPU-hours."]}}